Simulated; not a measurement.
{"series": "The cleavage of C54 crystals on (1 0 1)", "what_changes": "the crystal", "about": "These values are gathered from the members' own records, and the series may have further members that aren't given here. A pair of members is compared in the methods that have both. The methods disagree on it if two put it in opposite orders, each by more than any stated margin, and it's otherwise too close to tell if one is within that margin. Signs are counted likewise. A percentage is null where the mean size is within the margin. Agreement between methods doesn't show that they're right.", "quantities": [{"quantity": "the lowest relaxed work of separation, in J/m²", "methods_and_checks": ["The work of separation is the energy to part the crystal at a cut, per unit area, and so is the sum of the two new faces' energies. The rigid one moves the two sides apart with no atom relaxed, and the traction is its slope with the opening. r²SCAN relaxed a member in VASP 6.6.1 (a patched build), and any other functional is a single point on its structures, strained to its own lattice but for HSE06 and r²SCAN+rVV10. The main method missed its check against published measurements, most of them taken from abstracts or at second hand: Griffith's toughness was off by 64% (1.3 MPa√m) at the median of 12 measured planes of metallic crystals, and too low in 9, as plastic flow adds to the real one, and the order was right in 60% of the pairs whose measurements differ by over 30%. The plane of lowest toughness was one that is seen to cleave most readily in 36 of 47 crystals."], "members": [{"member": "TiSi2", "note": "No wider cell was searched.", "r2SCAN": 3.98, "PBEsol": 4.55, "RPBE": 3.52, "r2SCAN+rVV10": 4.48}, {"member": "TiGe2", "note": "r²SCAN gave no elastic constants, so there is no toughness. Its run crashed, or ran out of time or memory.", "r2SCAN": 2.81, "PBEsol": 3.3, "RPBE": 2.3, "r2SCAN+rVV10": 3.34}], "agreement": {"margin": 0.03, "all methods": {"on_each_member's_sign": {"agree": 2, "disagree": 0}, "on_each_pair's_order": {"agree": 1, "disagree": 0}}, "PBEsol against r2SCAN": {"on_each_member's_sign": {"agree": 2, "disagree": 0}, "on_each_pair's_order": {"agree": 1, "disagree": 0}, "mean_difference": 0.53, "mean_absolute_difference_as_percent_of_the_mean_size": 15.6, "mean_absolute_difference_in_changes_between_members_as_percent_of_their_mean_size": 6.8}, "RPBE against r2SCAN": {"on_each_member's_sign": {"agree": 2, "disagree": 0}, "on_each_pair's_order": {"agree": 1, "disagree": 0}, "mean_difference": -0.485, "mean_absolute_difference_as_percent_of_the_mean_size": 14.3, "mean_absolute_difference_in_changes_between_members_as_percent_of_their_mean_size": 4.3}, "r2SCAN+rVV10 against r2SCAN": {"on_each_member's_sign": {"agree": 2, "disagree": 0}, "on_each_pair's_order": {"agree": 1, "disagree": 0}, "mean_difference": 0.515, "mean_absolute_difference_as_percent_of_the_mean_size": 15.2, "mean_absolute_difference_in_changes_between_members_as_percent_of_their_mean_size": 2.6}}}, {"quantity": "the rigid work of separation, in J/m²", "methods_and_checks": ["The work of separation is the energy to part the crystal at a cut, per unit area, and so is the sum of the two new faces' energies. The rigid one moves the two sides apart with no atom relaxed, and the traction is its slope with the opening. r²SCAN relaxed a member in VASP 6.6.1 (a patched build), and any other functional is a single point on its structures, strained to its own lattice but for HSE06 and r²SCAN+rVV10. The main method missed its check against published measurements, most of them taken from abstracts or at second hand: Griffith's toughness was off by 64% (1.3 MPa√m) at the median of 12 measured planes of metallic crystals, and too low in 9, as plastic flow adds to the real one, and the order was right in 60% of the pairs whose measurements differ by over 30%. The plane of lowest toughness was one that is seen to cleave most readily in 36 of 47 crystals."], "members": [{"member": "TiSi2", "note": "No wider cell was searched.", "r2SCAN": 4.28, "PBEsol": 4.65, "RPBE": 3.74, "r2SCAN+rVV10": 4.75}, {"member": "TiGe2", "note": "r²SCAN gave no elastic constants, so there is no toughness. Its run crashed, or ran out of time or memory.", "r2SCAN": 3.3, "PBEsol": 3.62, "RPBE": 2.69, "r2SCAN+rVV10": 3.8}], "agreement": {"margin": 0.03, "all methods": {"on_each_member's_sign": {"agree": 2, "disagree": 0}, "on_each_pair's_order": {"agree": 1, "disagree": 0}}, "PBEsol against r2SCAN": {"on_each_member's_sign": {"agree": 2, "disagree": 0}, "on_each_pair's_order": {"agree": 1, "disagree": 0}, "mean_difference": 0.345, "mean_absolute_difference_as_percent_of_the_mean_size": 9.1, "mean_absolute_difference_in_changes_between_members_as_percent_of_their_mean_size": 5.1}, "RPBE against r2SCAN": {"on_each_member's_sign": {"agree": 2, "disagree": 0}, "on_each_pair's_order": {"agree": 1, "disagree": 0}, "mean_difference": -0.575, "mean_absolute_difference_as_percent_of_the_mean_size": 15.2, "mean_absolute_difference_in_changes_between_members_as_percent_of_their_mean_size": 7.1}, "r2SCAN+rVV10 against r2SCAN": {"on_each_member's_sign": {"agree": 2, "disagree": 0}, "on_each_pair's_order": {"agree": 1, "disagree": 0}, "mean_difference": 0.485, "mean_absolute_difference_as_percent_of_the_mean_size": 12.8, "mean_absolute_difference_in_changes_between_members_as_percent_of_their_mean_size": 3.1}}}, {"quantity": "the peak of the rigid traction, in GPa", "methods_and_checks": ["The work of separation is the energy to part the crystal at a cut, per unit area, and so is the sum of the two new faces' energies. The rigid one moves the two sides apart with no atom relaxed, and the traction is its slope with the opening. r²SCAN relaxed a member in VASP 6.6.1 (a patched build), and any other functional is a single point on its structures, strained to its own lattice but for HSE06 and r²SCAN+rVV10. The main method missed its check against published measurements, most of them taken from abstracts or at second hand: Griffith's toughness was off by 64% (1.3 MPa√m) at the median of 12 measured planes of metallic crystals, and too low in 9, as plastic flow adds to the real one, and the order was right in 60% of the pairs whose measurements differ by over 30%. The plane of lowest toughness was one that is seen to cleave most readily in 36 of 47 crystals."], "members": [{"member": "TiSi2", "note": "No wider cell was searched.", "r2SCAN": 31.8, "PBEsol": 33.0, "RPBE": 28.8, "r2SCAN+rVV10": 32.7}, {"member": "TiGe2", "note": "r²SCAN gave no elastic constants, so there is no toughness. Its run crashed, or ran out of time or memory.", "r2SCAN": 23.8, "PBEsol": 24.8, "RPBE": 20.1, "r2SCAN+rVV10": 24.9}], "agreement": {"margin": 0.3, "all methods": {"on_each_member's_sign": {"agree": 2, "disagree": 0}, "on_each_pair's_order": {"agree": 1, "disagree": 0}}, "PBEsol against r2SCAN": {"on_each_member's_sign": {"agree": 2, "disagree": 0}, "on_each_pair's_order": {"agree": 1, "disagree": 0}, "mean_difference": 1.1, "mean_absolute_difference_as_percent_of_the_mean_size": 4.0, "mean_absolute_difference_in_changes_between_members_as_percent_of_their_mean_size": 2.5}, "RPBE against r2SCAN": {"on_each_member's_sign": {"agree": 2, "disagree": 0}, "on_each_pair's_order": {"agree": 1, "disagree": 0}, "mean_difference": -3.35, "mean_absolute_difference_as_percent_of_the_mean_size": 12.1, "mean_absolute_difference_in_changes_between_members_as_percent_of_their_mean_size": 8.7}, "r2SCAN+rVV10 against r2SCAN": {"on_each_member's_sign": {"agree": 2, "disagree": 0}, "on_each_pair's_order": {"agree": 1, "disagree": 0}, "mean_difference": 1.0, "mean_absolute_difference_as_percent_of_the_mean_size": 3.6, "mean_absolute_difference_in_changes_between_members_as_percent_of_their_mean_size": 2.5}}}]}